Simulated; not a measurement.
{"property": "migration barrier of a dopant or an impurity", "host": "TiSi2", "host_structure": "C54", "guest": "Ag", "defect": "Ag on a site of Ti, paired with a vacancy of Ti", "definition": "The highest point of the lowest path that was found on which the guest can travel without end in at least one direction, counted from the defect's lowest form (a form is a relaxed local minimum). As for diffusion in equilibrium, the path needn't pass through that form, though a guest that starts there has to get out of it first. Only paths on which the vacancy stays within 4.9 Å of the guest's site count, so the path has any way that the vacancy needs round the guest as well as their exchange. At most one host atom may be on a site of another element, and it has to stay near the guest. It leaves out the energy to form the vacancy.", "method": "Plane-wave PAW DFT in our DFT code, on the host's r²SCAN lattice, with the supercell fixed and all atoms free. Forms were relaxed from many starts and joined by climbing-image elastic bands, in r²SCAN at 420 eV, in 96 sites with 2×2×2 k-points. In all it took 27 relaxations and 46 bands in r²SCAN. r²SCAN's barrier is from single points on the deciding structures, at 520 eV with 4×4×4 k-points. It has no spin polarisation. There is no zero-point, thermal, spin–orbit or added dispersion term.", "known_errors": "r²SCAN missed 10 measured activation energies of solutes in Cu and Al by 0.23 eV on average (at worst 0.56 too low). No other host was checked. The search can miss a lower form or path. A second one, with other random starts and twice the effort, moved 3 of 97 barriers by over 0.1 eV. VASP, on the same structures, came within 0.02 eV of 18 r²SCAN barriers of closed-shell defects in hosts with a gap, on average, and 0.11 at worst.", "migration_barrier_eV": {"r2SCAN": 4.33}, "r2SCAN_barrier_is_for_travel": "along [0 1 1]", "highest_hop_in_which_the_guest_moves": {"top_over_the_lowest_form_eV": {"r2SCAN": 1.32}, "top_over_its_own_lower_end_in_r2SCAN_as_relaxed_eV": 1.32}, "directions": {"about": "These are r²SCAN's as relaxed, and those by extent count from form A. Directions and planes are in the conventional cell, and stand for their equivalents, which together may span more dimensions than one path does. All but the lowest had a lighter search, and so are upper bounds.", "r2SCAN_barriers_by_extent_of_travel_eV": {"along [0 1 1]": 4.27, "in all three dimensions": 4.34}}, "path": {"about": "Structures and energies here are r²SCAN's as relaxed, before the final single points, and energies count from form A. A letter stands for all of a form's copies by symmetry, and a hop may be taken either way. Up to five of the lowest forms are listed, with those on the path. Other atoms than those named may lie well off their sites.", "forms": {"A": {"r2SCAN_energy_eV": 0.0, "is": "Ag on a site of Ti, with a site of Ti empty 3.2 Å from its own. Nearest to the guest are 10 Si at 2.61 to 2.96 Å and 3 Ti at 3.18 to 3.24 Å."}, "B": {"r2SCAN_energy_eV": 0.19, "is": "Ag on a site of Ti, with a site of Ti empty 4.9 Å from its own. Nearest to the guest are 10 Si at 2.61 to 2.97 Å and 4 Ti at 3.16 to 3.26 Å."}, "C": {"r2SCAN_energy_eV": 0.25, "is": "Ag on a site of Ti, with a site of Ti empty 4.8 Å from its own. Nearest to the guest are 4 Si at 2.61 to 2.64 Å, 6 Si at 2.87 to 3.01 Å and 4 Ti at 3.17 to 3.22 Å."}, "D": {"r2SCAN_energy_eV": 0.31, "is": "Ag on a site of Ti, with a site of Ti empty 4.8 Å from its own. Nearest to the guest are 4 Si at 2.63 to 2.64 Å, 6 Si at 2.91 to 2.95 Å and 4 Ti at 3.18 to 3.20 Å."}, "E": {"r2SCAN_energy_eV": 0.32, "is": "Ag on a site of Ti, with a site of Ti empty 4.7 Å from its own. Nearest to the guest are 10 Si at 2.59 to 3.07 Å and 4 Ti at 3.19 to 3.21 Å."}}, "hops": [{"hop": 1, "between": ["A", "C"], "largest_moves": "Ti by 3.3 Å", "r2SCAN_energies_along_it_eV": [0.0, 0.43, 1.46, 3.14, 4.19, 3.61, 2.59, 1.46, 0.55, 0.25]}, {"hop": 2, "between": ["E", "C"], "largest_moves": "Ti by 3.3 Å", "r2SCAN_energies_along_it_eV": [0.32, 0.53, 1.28, 3.06, 3.87, 4.27, 3.61, 1.98, 0.56, 0.25], "is_the_highest": true}, {"hop": 3, "between": ["E", "B"], "largest_moves": "Ti by 3.3 Å", "r2SCAN_energies_along_it_eV": [0.32, 0.65, 1.93, 3.55, 4.14, 3.79, 2.77, 1.21, 0.55, 0.19]}, {"hop": 4, "between": ["A", "B"], "largest_moves": "Ti by 3.3 Å", "r2SCAN_energies_along_it_eV": [0.0, 0.47, 1.85, 3.47, 4.18, 3.81, 2.8, 1.17, 0.51, 0.19]}, {"hop": 5, "between": ["A", "A"], "largest_moves": "Ag by 3.1 Å", "r2SCAN_energies_along_it_eV": [0.0, 0.18, 0.6, 1.08, 1.32, 1.07, 0.6, 0.18, 0.0]}], "a_sequence_of_hops_that_repeats": [1, 2, 3, 4, 5], "at_the_highest_saddle": "Nearest to the guest are 10 Si at 2.56 to 2.99 Å and 3 Ti at 3.17 to 3.18 Å."}, "r2SCAN_as_relaxed_by_sites_in_the_supercell_eV": {"96": 4.27}, "structures": {"about": "The cells are the host's r²SCAN ones. The atoms are those within 4.5 Å of the guest, in Å from it, as r²SCAN relaxed them. The saddle needn't lie beside the lowest form.", "space_group": "Fddd (70)", "conventional_cell_ang": [[4.78, 0.0, 0.0], [0.0, 8.231, 0.0], [0.0, 0.0, 8.519]], "supercell_ang": [[0.0, 8.231, -8.519], [0.0, -8.231, -8.519], [-9.56, 8.231, 0.0]], "lowest_form": ["Ag 0.00 0.00 0.00", "Si 1.30 -0.77 -2.12", "Si -1.22 0.88 -2.15", "Si -1.21 -0.81 2.20", "Si 1.25 0.79 2.21", "Si -2.47 1.44 0.08", "Si -2.42 -1.54 -0.06", "Si -0.07 -2.89 0.00", "Si 2.53 -1.42 0.09", "Si 2.52 1.45 0.00", "Si 0.03 2.96 0.04", "Ti 1.20 2.08 -2.09", "Ti 1.19 -2.07 2.15", "Ti -1.15 2.10 2.18", "Si 1.20 -3.36 -2.11", "Si -1.18 3.40 -2.09", "Si -3.54 -0.69 -2.11", "Si -1.18 -3.38 2.18", "Si 1.24 3.39 2.16", "Si -3.55 0.70 2.18", "Si 3.60 0.70 -2.11", "Si 3.62 -0.69 2.19", "Si -0.07 -1.40 -4.14", "Si 0.03 1.32 -4.24"], "highest_saddle": ["Ag 0.00 0.00 0.00", "Si 1.16 -0.78 -2.15", "Si 1.15 0.84 2.22", "Si -1.33 -0.75 2.20", "Si -2.51 1.04 0.18", "Si -1.44 1.07 -2.12", "Si 2.44 -1.40 0.09", "Si 2.42 1.48 0.02", "Si -0.10 -2.90 0.02", "Si -0.09 2.96 0.05", "Si -2.61 -1.44 -0.01", "Ti -1.27 -2.00 -2.10", "Ti 1.10 -2.04 2.16", "Ti 1.13 2.12 -2.09", "Ti -1.29 2.09 2.13", "Si 1.11 -3.33 -2.11", "Si 3.50 0.76 -2.08", "Si -1.30 -3.35 2.13", "Si 3.51 -0.65 2.19", "Si 1.13 3.43 2.18", "Si -1.00 3.57 -2.19", "Si -3.70 -0.67 -2.13", "Si -3.73 0.76 2.26", "Si -0.10 -1.27 -4.24", "Ti -3.04 3.06 -1.05", "Si -0.09 1.39 -4.22", "Si -0.06 -1.26 4.30"]}, "warnings_in_any_run_including_those_set_aside": {"cutoff_below_recommended": "The cutoff of 420 eV is below the recommended 500 eV.", "neb_electronic_states": "The barrier may be based on energies from two different electronic states.", "neb_end_point": "The first end point is at least 0.077 eV higher than another geometry on the same side of the energy maximum, so the barrier from this end point is underestimated.", "barrier_in_doubt": "The path is highest at an end point, so it has no barrier, to the accuracy of force_tolerance."}, "run_times": ["a stretch of the search, which is many r²SCAN relaxations and elastic bands, in our DFT code, 4 runs (95 atoms): 1,896 to 6,580 s each on 16 vCPUs (AMD EPYC).", "r²SCAN single point, at the higher cutoff and on the finer mesh, in our DFT code, 10 runs (95 atoms): 135 to 191 s each on 16 vCPUs (AMD EPYC)."]}